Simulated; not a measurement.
{"formula": "YZrB4", "space_group": "P6/mmm", "property": "plasma frequency and Fermi velocity", "method": {"name": "r²SCAN", "program": "The DFT code and BoltzTraP2 26.3.1", "known_error": "In our tests on 28 metals, its plasma frequencies missed the measured ones by 13% in the median and were mostly too high, most of all in the magnets Fe and FeSn, at 1.7 and 2.6 times the measured."}, "notes": ["BoltzTraP2 interpolated the bands from 220 irreducible k-points. The sums over the Fermi surface are at 300 K, without spin–orbit coupling. The plasma frequency is Drude's, unscreened. All electrons are taken to have one mean free path λ, which isn't calculated. Correlations that make electrons heavier are left out."], "values": {"plasma_frequency_eV": 5.18, "rms_fermi_velocity_1e5_m_per_s": 7.11, "resistivity_times_mean_free_path_1e-16_ohm_m2": 13.5, "lowest_plasma_frequency_eV": 4.86, "highest_plasma_frequency_eV": 5.33, "resistivity_times_mean_free_path_along_best_axis_1e-16_ohm_m2": 12.6, "resistivity_times_mean_free_path_along_worst_axis_1e-16_ohm_m2": 15.6}, "structure": {"cell": {"a": 3.22, "c": 7.444}, "sites": [["Y", "1a", 0, 0, 0], ["Zr", "1b", 0, 0, 0.5], ["B", "4h", "1/3", "2/3", 0.2649]], "relaxed_in": "r²SCAN", "starting_structure": "a calculated one, made by putting other elements into a structure from the Materials Project or the Crystallography Open Database and relaxing it with the learned potential PET-OMat"}, "ground_state": {"method": "r²SCAN", "program": "dft", "energy_above_hull_meV_per_atom": 0, "magnetic_order": "none"}, "notes_on_the_results": {"notes": ["The plasma frequency is 5.33 eV in the ab plane and 4.86 along c, with a root mean square of 5.18. On their own k-mesh, these sums have 0.23 states per eV and atom at the Fermi level.", "The resistivity times λ is 12.6 × 10⁻¹⁶ Ω m² in the ab plane and 15.6 along c, with a harmonic mean of 13.5."]}, "run_times": {"this_property": ["r²SCAN single point with band energies, 3 runs (6 atoms, 864 k-points): from 8 s (bands at 96 k-points) to 15 s (bands at 220 k-points) on 4 vCPUs (AMD EPYC), summing to 36 s.", "BoltzTraP2, band interpolation and Boltzmann transport, 2 runs (6 atoms, 4 bands): 10 s (220 irreducible k-points) and 14 s (96 irreducible k-points) on 4 vCPUs (AMD EPYC).", "Together these used 4.0 vCPU-minutes."]}}